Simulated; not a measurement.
{"formula": "Sc6Rh7Al16", "space_group": "Fm-3m", "property": "surface energy and work function", "of": {"face": "(1 0 0)", "terminations": ["Sc4Rh3, with 4 Al at 1.47 Å beneath it as cut", "4 Al, with 4 Al at 0.59 Å and Sc at 1.05 Å beneath it as cut"]}, "method": {"name": "r²SCAN on a slab", "program": "dft", "known_error": "In our r²SCAN tests, work functions were 0.2 eV too low on average and up to 0.7 (37 faces of 16 crystals), and five elements' mean surface energies within 21% of measurement; compounds' are untested."}, "notes": ["The surface stress is rough: in our test on one face of a metal, it went from 0.8 to 1.9 N/m with the mesh and the thickness.", "The cut breaks 21.2 Sc–Al (2.95 to 3.00 Å), 15.9 Rh–Al (2.51 to 2.70 Å), 5.3 Al–Al (2.95 Å), 5.3 Sc–Rh (3.12 Å) and 5.3 Sc–Sc (3.57 Å) bonds per nm², for the two new faces together.", "The slab's two sides differ, so its energy and stress are their means, and any pair of numbers is in the order of the terminations.", "The slab is bare and stoichiometric. A learned potential (PET-OMat) chose its cut and starting positions, from which r²SCAN relaxed it, with its middle held. A reconstruction may have been missed, and no other thickness was tried."], "values": {"mean_surface_energy_J_per_m2": 1.85, "work_function_eV": [3.31, 3.86], "mean_tensile_surface_stress_averaged_over_directions_N_per_m": 1.5, "outer_atoms_move_out_from_slab_middle_A": [{"Sc": -0.06, "Rh": {"least": -0.22, "greatest": -0.11}}, {"Al": -0.23}]}, "structure": {"cell": {"a": 12.3}, "sites": [["Sc", "24e", 0.2949, 0, 0], ["Rh", "4a", 0, 0, 0], ["Rh", "24d", 0, 0.25, 0.25], ["Al", "32f", 0.1197, 0.1197, 0.1197], ["Al", "32f", 0.3327, 0.3327, 0.3327]], "relaxed_in": "r²SCAN", "starting_structure": "a calculated one from the Materials Project", "slab": {"atoms": 58, "thickness_A": 12.3, "surface_cell": {"a": 8.7, "b": 8.7, "gamma": 90.0}}}, "ground_state": {"method": "r²SCAN", "program": "dft", "energy_above_hull_meV_per_atom": 4, "magnetic_order": "none"}, "notes_on_the_results": {"notes": ["Another cut of this face gives 1.82 J/m², as the mean of its two sides."]}, "run_times": {"this_property": ["The learned potential PET-OMat, first guess at the structure, which DFT may not use (29 atoms): 7 s on 4 vCPUs (AMD EPYC).", "The learned potential PET-OMat, screening and relaxations of candidate slabs, 4 runs: from 54 s (at most 112 atoms, 1 face) to 2.7 min (at most 200 atoms, 3 faces) on 16 vCPUs, summing to 6.8 min.", "r²SCAN relaxation in a fixed cell, 5 runs (cell with vacuum): from 45 s (58 atoms, 25 k-points, 5 steps) to 2.5 min (87 atoms, 15 k-points, 5 steps) on 16 vCPUs (AMD EPYC), summing to 6.0 min.", "r²SCAN single point, 8 runs: from 35 s (58 atoms, 49 k-points, cell with vacuum) to 2.2 min (87 atoms, 35 k-points, cell with vacuum) on 16 vCPUs (AMD EPYC), summing to 8.6 min.", "Together these used 5.7 vCPU-hours.", "These runs were for 5 cuts of its faces together."]}}